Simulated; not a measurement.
{"material": "amorphous Mg₀.₈Si₀.₂O₁.₂ on Si", "family": "amorphous insulators on silicon, germanium and other cubic channels", "design": {"channel": "Si", "host": "Mg", "guest": "Si", "share": 0.2, "nitrogen": 0}, "what": "one cell of amorphous Mg₀.₈Si₀.₂O₁.₂", "formula": "Mg48O72Si12", "method": "Quenched from the melt with the learned potential PET-MAD, which also gave the vibrations, and relaxed with its cell in r²SCAN (our DFT code). The gap with vibrations is from one snapshot, so its difference from the gap at rest is noisy. A gap is at Γ. It passes over one filled level for every 20 anions, and up to as many empty ones that are spread over fewer than ten atoms. The optical permittivity is from r²SCAN in VASP.", "check_against_measurements": {"summary": "This method failed its check, against internal photoemission from one group on 12 channels and photoemission from seven groups on silicon. Between channels, a change in the insulator's conduction edge over the channel's valence edge was 0.68 eV off (root mean square), where 0.5 was allowed and predicting no change gives 0.70. A change of insulator was 0.69 eV off for electrons, against 0.64, and 0.87 for holes, against 0.92. Without silica, both were about twice as far off as predicting no change. Against internal photoemission, the conduction edges of insulators other than silica lay 0.5 eV too low on silicon, on average, and 0.5 eV too high on germanium. Barriers for holes were 0.7 eV too high on average, and Al₂O₃'s and HfO₂'s on silicon 0.9 to 2.3 eV too high. Nine of the alloy channels weren't compared, SiGe among them. The channel's gap, which the barrier for electrons subtracts, is unchecked, as are the density, the permittivity and the bonds.", "properties": {}}, "caveats": ["By our own rule, a cell is partly crystallised if its cations' strongest Bragg peak is over half a perfect crystal's. Glassy ones have 0.15 to 0.4 of it, and some lie between.", "The hybrid's gaps of these glasses can miss those of real films by about 2 eV either way. Silica's is 9.9 eV against a measured 8.9 (Afanas'ev and Stesmans, 2000)."], "quench_ps": 15.0, "partly_crystallised": false, "density_g_cm3": 2.769, "optical_permittivity_zz": 2.629, "gap_ev": {"r2scan": 3.841, "hse06": 4.886, "dielectric_dependent_pbe0": 6.877, "dielectric_dependent_pbe0_with_vibrations": 6.729}, "cations": {"Mg": {"anions_around": 4.667, "median_bond_angstrom": 2.03}, "Si": {"anions_around": 4.0, "median_bond_angstrom": 1.635}}, "largest_force_left_ev_angstrom": 0.06, "structure_from_learned_potential": {"lattice_angstrom": [[11.688, 0.0, 0.0], [0.0, 11.688, 0.0], [0.0, 0.0, 11.688]], "sites_fractional": [["O", 0.1271, 0.7026, 0.3652], ["O", 0.6806, 0.2961, 0.1946], ["O", 0.7782, 0.8889, 0.3652], ["Mg", 0.2003, 0.8518, 0.8125], ["Mg", 0.0758, 0.3361, 0.9751], ["Si", 0.6524, 0.9392, 0.3197], ["O", 0.7596, 0.0156, 0.5825], ["O", 0.0777, 0.1661, 0.2843], ["Mg", 0.4966, 0.1213, 0.4412], ["O", 0.5492, 0.8562, 0.3659], ["Mg", 0.3044, 0.6515, 0.4099], ["Si", 0.1308, 0.1196, 0.8331], ["O", 0.5175, 0.9608, 0.9334], ["Mg", 0.3322, 0.2729, 0.9473], ["Si", 0.9273, 0.4342, 0.1539], ["O", 0.7037, 0.6383, 0.6988], ["Mg", 0.8761, 0.9568, 0.4843], ["Mg", 0.6671, 0.2428, 0.3519], ["O", 0.132, 0.7708, 0.1555], ["Mg", 0.914, 0.182, 0.3059], ["Mg", 0.3657, 0.9377, 0.6066], ["Mg", 0.8019, 0.679, 0.0723], ["O", 0.8168, 0.5167, 0.143], ["Mg", 0.1118, 0.3588, 0.2543], ["O", 0.1808, 0.2266, 0.4829], ["O", 0.1125, 0.6005, 0.9085], ["Mg", 0.0597, 0.0143, 0.6378], ["O", 0.3764, 0.3514, 0.5771], ["O", 0.5562, 0.8964, 0.6294], ["O", 0.8186, 0.2489, 0.4256], ["O", 0.95, 0.9153, 0.0238], ["O", 0.7403, 0.8115, 0.9911], ["O", 0.5609, 0.6973, 0.8494], ["O", 0.8851, 0.2485, 0.6789], ["O", 0.8201, 0.6031, 0.9252], ["Si", 0.8563, 0.3852, 0.7115], ["O", 0.4825, 0.7343, 0.0865], ["Mg", 0.2996, 0.6635, 0.6425], ["Si", 0.1609, 0.151, 0.1749], ["Mg", 0.0482, 0.5838, 0.4623], ["Si", 0.6649, 0.9755, 0.6734], ["O", 0.3334, 0.5919, 0.9665], ["Mg", 0.8438, 0.9164, 0.9003], ["Mg", 0.101, 0.4966, 0.6583], ["O", 0.8062, 0.0849, 0.937], ["O", 0.4135, 0.0945, 0.5786], ["O", 0.6226, 0.2187, 0.9751], ["O", 0.9867, 0.0827, 0.4981], ["O", 0.7148, 0.9012, 0.7814], ["Mg", 0.6707, 0.467, 0.2006], ["O", 0.4432, 0.2842, 0.813], ["Mg", 0.7784, 0.4534, 0.9722], ["Si", 0.0071, 0.7585, 0.6698], ["O", 0.2717, 0.3728, 0.3058], ["Mg", 0.5187, 0.7657, 0.515], ["Mg", 0.9622, 0.6041, 0.8488], ["O", 0.6434, 0.6319, 0.2546], ["O", 0.6238, 0.0998, 0.729], ["Mg", 0.8807, 0.4083, 0.4344], ["O", 0.2601, 0.5324, 0.7517], ["O", 0.2894, 0.148, 0.2342], ["Mg", 0.1415, 0.0768, 0.4141], ["O", 0.6606, 0.9275, 0.1806], ["O", 0.1252, 0.0484, 0.0947], ["Mg", 0.3523, 0.9835, 0.916], ["O", 0.0418, 0.4118, 0.5125], ["O", 0.8048, 0.4388, 0.5967], ["O", 0.0467, 0.5054, 0.1697], ["Mg", 0.5045, 0.6, 0.9816], ["Mg", 0.0165, 0.6629, 0.218], ["O", 0.2063, 0.9955, 0.5641], ["O", 0.2202, 0.3959, 0.9175], ["Mg", 0.4889, 0.7435, 0.2527], ["Mg", 0.7405, 0.1697, 0.0928], ["O", 0.9357, 0.3531, 0.2664], ["Si", 0.3544, 0.2743, 0.2469], ["O", 0.3528, 0.8958, 0.7666], ["Mg", 0.5539, 0.3095, 0.0899], ["O", 0.77, 0.3602, 0.824], ["Mg", 0.791, 0.7117, 0.3369], ["O", 0.6286, 0.0712, 0.3552], ["Mg", 0.8021, 0.602, 0.5664], ["Mg", 0.8354, 0.9089, 0.1537], ["Mg", 0.6346, 0.0748, 0.8943], ["O", 0.4617, 0.2551, 0.3354], ["O", 0.9888, 0.8607, 0.5755], ["O", 0.8608, 0.0901, 0.1759], ["O", 0.971, 0.4474, 0.7647], ["Si", 0.5718, 0.6139, 0.7336], ["O", 0.3309, 0.7846, 0.5209], ["O", 0.5983, 0.2394, 0.5252], ["O", 0.1286, 0.1771, 0.7052], ["Mg", 0.1075, 0.8923, 0.047], ["Mg", 0.5019, 0.2022, 0.6678], ["O", 0.6157, 0.4493, 0.3777], ["Mg", 0.5106, 0.8524, 0.7977], ["Mg", 0.1704, 0.845, 0.5055], ["O", 0.2177, 0.5557, 0.5229], ["O", 0.2559, 0.1276, 0.895], ["Si", 0.2306, 0.5336, 0.8926], ["Mg", 0.2372, 0.3823, 0.4789], ["O", 0.3944, 0.3019, 0.1146], ["Mg", 0.2648, 0.1588, 0.6015], ["O", 0.4743, 0.6539, 0.6439], ["O", 0.3183, 0.751, 0.2605], ["O", 0.9327, 0.769, 0.7866], ["O", 0.6731, 0.6637, 0.4702], ["O", 0.8784, 0.7484, 0.2003], ["O", 0.1477, 0.7589, 0.6842], ["O", 0.0922, 0.9869, 0.8069], ["O", 0.9803, 0.6318, 0.6171], ["Mg", 0.5943, 0.3495, 0.8636], ["Mg", 0.3107, 0.7341, 0.0658], ["Mg", 0.391, 0.4209, 0.7256], ["O", 0.8883, 0.584, 0.4042], ["Mg", 0.5, 0.3623, 0.4684], ["O", 0.2504, 0.8595, 0.9717], ["O", 0.6054, 0.461, 0.024], ["Si", 0.6002, 0.5869, 0.3809], ["O", 0.1486, 0.2734, 0.1102], ["O", 0.0279, 0.1848, 0.9065], ["O", 0.9191, 0.3638, 0.0319], ["O", 0.4679, 0.6257, 0.3916], ["O", 0.1677, 0.9176, 0.3433], ["Mg", 0.5898, 0.8579, 0.0448], ["Mg", 0.7406, 0.7278, 0.8387], ["O", 0.5408, 0.4859, 0.7758], ["Si", 0.1889, 0.7993, 0.2784], ["Mg", 0.962, 0.0796, 0.0393], ["Mg", 0.0298, 0.2418, 0.5604], ["Mg", 0.7571, 0.1878, 0.5687], ["Mg", 0.8658, 0.2077, 0.8459]]}, "structure_after_r2scan": {"lattice_angstrom": [[11.553, 0.017, 0.004], [0.017, 11.64, -0.092], [0.004, -0.092, 11.841]], "sites_fractional": [["O", 0.1264, 0.6997, 0.3639], ["O", 0.6819, 0.2987, 0.1914], ["O", 0.7779, 0.8866, 0.3703], ["Mg", 0.1973, 0.8527, 0.8156], ["Mg", 0.0756, 0.3362, 0.9812], ["Si", 0.6517, 0.9357, 0.3237], ["O", 0.7585, 0.0158, 0.585], ["O", 0.0763, 0.1636, 0.2863], ["Mg", 0.4974, 0.1212, 0.4433], ["O", 0.547, 0.8551, 0.3713], ["Mg", 0.3048, 0.6494, 0.4132], ["Si", 0.1318, 0.1228, 0.831], ["O", 0.5179, 0.9608, 0.9369], ["Mg", 0.3324, 0.2745, 0.9465], ["Si", 0.9246, 0.4339, 0.1529], ["O", 0.7044, 0.6385, 0.7001], ["Mg", 0.8757, 0.9551, 0.4867], ["Mg", 0.6641, 0.2435, 0.3459], ["O", 0.1378, 0.7675, 0.1575], ["Mg", 0.9103, 0.1828, 0.2973], ["Mg", 0.366, 0.937, 0.6101], ["Mg", 0.8055, 0.6817, 0.0689], ["O", 0.816, 0.5205, 0.1407], ["Mg", 0.1108, 0.3619, 0.2557], ["O", 0.1821, 0.2253, 0.4824], ["O", 0.1099, 0.6033, 0.9113], ["Mg", 0.0593, 0.0168, 0.6381], ["O", 0.3766, 0.3532, 0.5776], ["O", 0.5551, 0.895, 0.6323], ["O", 0.818, 0.2477, 0.42], ["O", 0.9539, 0.9136, 0.0206], ["O", 0.7429, 0.8161, 0.9915], ["O", 0.5611, 0.6989, 0.8508], ["O", 0.8852, 0.2485, 0.675], ["O", 0.8196, 0.6033, 0.9242], ["Si", 0.8543, 0.3857, 0.708], ["O", 0.4823, 0.733, 0.088], ["Mg", 0.2979, 0.6629, 0.6437], ["Si", 0.1611, 0.1507, 0.1781], ["Mg", 0.0469, 0.5828, 0.4613], ["Si", 0.6643, 0.9754, 0.6756], ["O", 0.334, 0.5916, 0.9626], ["Mg", 0.8506, 0.9156, 0.8952], ["Mg", 0.0999, 0.4968, 0.6542], ["O", 0.8106, 0.0859, 0.9326], ["O", 0.415, 0.0934, 0.5791], ["O", 0.6252, 0.2217, 0.9715], ["O", 0.9852, 0.0818, 0.5014], ["O", 0.7156, 0.9018, 0.7817], ["Mg", 0.6707, 0.4693, 0.2003], ["O", 0.4417, 0.2851, 0.8121], ["Mg", 0.7767, 0.4544, 0.9703], ["Si", 0.006, 0.7589, 0.6704], ["O", 0.2723, 0.3743, 0.3074], ["Mg", 0.5184, 0.7639, 0.5176], ["Mg", 0.9611, 0.6035, 0.8456], ["O", 0.6411, 0.6312, 0.2595], ["O", 0.6202, 0.0981, 0.7334], ["Mg", 0.8759, 0.4088, 0.4314], ["O", 0.2559, 0.5308, 0.7523], ["O", 0.2915, 0.149, 0.2354], ["Mg", 0.1396, 0.0749, 0.4152], ["O", 0.6584, 0.9162, 0.187], ["O", 0.1285, 0.0479, 0.096], ["Mg", 0.3514, 0.9839, 0.9187], ["O", 0.0401, 0.411, 0.5077], ["O", 0.8024, 0.4382, 0.5947], ["O", 0.0467, 0.5036, 0.166], ["Mg", 0.5049, 0.6005, 0.9802], ["Mg", 0.0174, 0.6619, 0.2182], ["O", 0.2062, 0.9953, 0.5643], ["O", 0.2178, 0.3966, 0.9193], ["Mg", 0.493, 0.7427, 0.2531], ["Mg", 0.7502, 0.1823, 0.083], ["O", 0.9326, 0.3547, 0.2639], ["Si", 0.3569, 0.2756, 0.2485], ["O", 0.3508, 0.8981, 0.7688], ["Mg", 0.5549, 0.3111, 0.087], ["O", 0.7695, 0.3609, 0.8205], ["Mg", 0.7918, 0.7128, 0.335], ["O", 0.6294, 0.0701, 0.3553], ["Mg", 0.8016, 0.6028, 0.5668], ["Mg", 0.8326, 0.9092, 0.144], ["Mg", 0.6363, 0.0732, 0.8953], ["O", 0.4653, 0.2573, 0.3364], ["O", 0.9892, 0.8601, 0.5774], ["O", 0.8595, 0.0912, 0.1673], ["O", 0.9698, 0.4497, 0.7592], ["Si", 0.5716, 0.6143, 0.7356], ["O", 0.3302, 0.7828, 0.5239], ["O", 0.5991, 0.2392, 0.5273], ["O", 0.1308, 0.18, 0.7058], ["Mg", 0.1104, 0.8899, 0.0534], ["Mg", 0.5032, 0.202, 0.6684], ["O", 0.624, 0.4471, 0.3798], ["Mg", 0.51, 0.8536, 0.7992], ["Mg", 0.1698, 0.8448, 0.5061], ["O", 0.2157, 0.556, 0.5246], ["O", 0.2566, 0.1285, 0.895], ["Si", 0.2279, 0.5339, 0.8918], ["Mg", 0.2375, 0.3815, 0.4786], ["O", 0.3952, 0.3027, 0.1176], ["Mg", 0.2652, 0.1592, 0.6003], ["O", 0.4735, 0.6536, 0.6471], ["O", 0.3224, 0.7476, 0.2676], ["O", 0.931, 0.7702, 0.7862], ["O", 0.6731, 0.6647, 0.4727], ["O", 0.8794, 0.7504, 0.1985], ["O", 0.1471, 0.7577, 0.6879], ["O", 0.0894, 0.9901, 0.8044], ["O", 0.9781, 0.6329, 0.6148], ["Mg", 0.5936, 0.3498, 0.8619], ["Mg", 0.3099, 0.732, 0.0638], ["Mg", 0.3897, 0.421, 0.7257], ["O", 0.8873, 0.584, 0.402], ["Mg", 0.5033, 0.3645, 0.4723], ["O", 0.2508, 0.8583, 0.9721], ["O", 0.6045, 0.4625, 0.023], ["Si", 0.6019, 0.5847, 0.3845], ["O", 0.1453, 0.2728, 0.1149], ["O", 0.0289, 0.188, 0.9054], ["O", 0.9133, 0.3589, 0.0336], ["O", 0.4673, 0.617, 0.3976], ["O", 0.167, 0.9153, 0.3451], ["Mg", 0.5885, 0.8576, 0.0466], ["Mg", 0.7411, 0.7295, 0.8393], ["O", 0.5406, 0.4865, 0.777], ["Si", 0.1918, 0.7961, 0.281], ["Mg", 0.9659, 0.0787, 0.0345], ["Mg", 0.028, 0.2424, 0.5557], ["Mg", 0.7598, 0.1868, 0.5608], ["Mg", 0.8669, 0.2074, 0.8399]]}, "run_times": ["r²SCAN and HSE06 on the channel's crystal in our DFT code (8 atoms): 26 s on 16 vCPUs (Intel Xeon).", "melt, quench and vibrations of the glass with PET-MAD, 6 runs (132 atoms): 2,830 to 3,625 s each on 4 vCPUs (AMD EPYC).", "r²SCAN relaxation of the glass in our DFT code, 6 runs (132 atoms): 139 to 285 s each on 16 vCPUs (AMD EPYC, Intel Xeon).", "levels of the glass in our DFT code, once with HSE06 and twice with dielectric-dependent PBE0, 6 runs (132 atoms): 309 to 537 s each on 16 vCPUs (AMD EPYC, Intel Xeon).", "melt and quench of the insulator on the channel with PET-MAD, 9 runs (247 atoms): 826 to 21,298 s each on 16 vCPUs (AMD EPYC, Intel Xeon).", "r²SCAN relaxation of the stack in our DFT code, 9 runs (247 atoms): 110 to 315 s each on 16 vCPUs (AMD EPYC, Intel Xeon).", "melt and quench of the insulator on the channel with PET-MAD, with no result as it passed its time limit: 21,604 s on 16 vCPUs (AMD EPYC)."]}